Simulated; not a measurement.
{"formula": "SrBiSb", "space_group": "Cmcm", "property": "optical response and colour of a metal", "method": {"name": "r²SCAN+rVV10", "program": "dft", "known_error": "In our tests on 21 metals, its reflectance near 633 nm missed the measured one by 4 percentage points in the median, but by 19 to 28 in copper, TiN and AuAl₂, and in an earlier test by 38 in VN."}, "notes": ["The spectrum is that of independent particles, without local fields or spin–orbit coupling. The free electrons' damping isn't calculated, but taken as 0.1 eV. The transitions between bands are smeared by 0.1 eV, and their lifetimes, which would smooth peaks and dips, are left out.", "A reflectance is a flat surface's at normal incidence, and the colour is that of its mirror reflection in daylight. They and ε are means over polarisations. The film is free-standing and has that mean ε, and the sunlight is AM1.5G. The sphere is far smaller than the wavelength, and a value for a range is a mean over photon energy.", "The lowest plasmon is taken as the first energy at which ε₁ rises through zero with an ε₂ under 2, or under 5 if that zero is sharp. The strongest peak of energy loss can lie far higher. Over 8 eV ε₁ often grazes zero, so the plasmon can be many eV wide, and another zero could have counted. Its energy hasn't been tested against measurement."], "values": {"unscreened_plasma_energy_of_free_electrons_eV": 4.62, "least_unscreened_plasma_energy_over_polarisations_eV": 1.21, "polarisation_of_plasmon_and_onset": "along a", "lowest_plasmon_eV": 13.28, "interband_onset_eV": null, "reflectance_percent": {"450 nm": 45, "550 nm": 52, "633 nm": 60, "650 nm": 61}, "permittivity_at_633_nm": {"ε1": -3.1, "ε2": 12}, "interband_ε2": {"0.5 eV": 42, "0.75 eV": 31, "1 eV": 26, "1.25 eV": 19, "1.5 eV": 15, "2 eV": 11, "3 eV": 9.2, "5 eV": 7.2}, "plasmonic_quality_−ε1/ε2_at_633_nm": 0.26, "colour_CIELAB": {"L*": 77, "a*": 5, "b*": 8, "C*": 10}, "sunlight_absorbed_by_an_opaque_piece_percent": 39, "daylight_through_a_10_nm_film_percent": 36, "width_of_hyperbolic_range_eV": 0.7, "absorption_of_a_small_sphere_in_water_um2_per_um3": {"400 to 700 nm": 24, "700 to 1350 nm": 4.8}, "mean_interband_ε2_from_800_to_2500_nm": 26}, "structure": {"cell": {"a": 4.864, "b": 17.984, "c": 4.42}, "sites": [["Sr", "4c", 0, 0.1019, 0.25], ["Bi", "4c", 0, 0.7414, 0.25], ["Sb", "4c", 0, 0.4446, 0.25]], "relaxed_in": "r²SCAN+rVV10", "starting_structure": "a calculated one from the Alexandria database"}, "ground_state": {"method": "r²SCAN+rVV10", "program": "dft", "energy_above_hull_meV_per_atom": 8, "magnetic_order": "none"}, "notes_on_the_results": {"notes": ["The free electrons' plasma energy is 4.62 eV (5.9 along a, 1.2 along b and 5.3 along c). The plasmon is given for light polarised along a, where the crystal conducts best. That polarisation's ε₁ first rises through zero at 2.48 eV, but with an ε₂ of 4.6 that is too damped to count as a plasmon. With such a loss a zero counts only if its width is under a fifth of its energy, and this one's width is 0.99 eV. The lowest zero that is sharp, or has little loss, is the plasmon at 13.28 eV.", "For light polarised along a, the ε₂ of the transitions between bands is already over 1 at 0.3 eV, the lowest energy that is looked at, so no onset is given. A clear window, in which it stays under 1 just above the plasmon, is looked for only where the plasmon lies under 5 eV.", "At 633 nm, by axis, ε is −6.8 + 5.5i along a, 7.7 + 19i along b and −10 + 12i along c. Depending on the polarisation, it reflects 66% along a, 48% along b and 67% along c, a contrast of 19 points.", "Between 0.5 and 5 eV, a small sphere of it in water absorbs with its most prominent peak at 2.25 eV, where its cross-section for each volume is 29 μm² per μm³ and ε is −2.7 + 4.2i for the polarisation that absorbs most. By 5 eV that cross-section has risen further, to 75. The sphere's plasmon needs ε₁ near −3.5 and a small ε₂.", "From 0.3 eV, the lowest energy that is looked at, to 1.00 eV the crystal is hyperbolic: ε₁ is negative for one polarisation and positive for another, and in both larger in size than ε₂. The loss matters least at 0.36 eV, where ε is −255 + 101i along a, 27 + 15i along b and −169 + 140i along c. Its upper end is set by the positive ε₁, and just beyond it ε is 25 + 26i along b.", "The remaining notes are on the crystal's structure and ground state.", "Spin–orbit coupling takes the ground state's density of states at the Fermi level from 0.24 to 0.30 per eV per atom."]}, "run_times": {"this_property": ["r²SCAN+rVV10 single point with independent-particle optics (6 atoms, 320 k-points, 160-point k-mesh for the optics, 105 bands, k·p interpolation between the k-points): 62 s on 4 vCPUs (AMD EPYC)."]}}